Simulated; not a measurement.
{"step": "IrF6* + H* → IrF5* + HF*", "face": "Ir(111)", "about": "Part of a network of reactions for the thermal atomic layer deposition of Ir on itself. The slab was cut from the crystal at rev-vdW-DF2's lattice (a = 3.859 Å), and is 11.1 Å thick, with its lowest 67% of atoms held. In rev-vdW-DF2's tests of this slab with Cl, CO and an adatom, a finer k-mesh than the energies' moved an energy of adsorption by up to 0.02 eV (1.0%), a wider cell (where the site was the same) by 0.05 eV (2.3%), and more held layers by 0.06 eV (2.9%), where the percentages are of those energies' mean size.", "method": "Plane-wave PAW DFT in our DFT code. rev-vdW-DF2 made the structures and vibrations, from starts that learned potentials proposed, and r²SCAN+rVV10, optB88-vdW and RPBE are single points on those structures. optB88-vdW is close kin to rev-vdW-DF2, so their agreement shows little, and RPBE has no dispersion, so it binds large fragments too weakly. A star marks what is adsorbed. Each fragment is alone in its cell on a clean face, where a film that grows is crowded and rough. Energies are electronic, with no zero-point energy unless they say so. The slab is Ir96, with its lowest 64 atoms held, in a cell of 1.03 nm² by 27.5 Å, with a dipole correction. Its k-mesh is 2×2 shifted for structures and 3×3 shifted for energies, which are extrapolated from a Gaussian smearing of 0.2 eV. Each energy had a search for lower electronic states. rev-vdW-DF2's also tested for a magnet, and the other methods have spin only where it found one. Wavenumbers are with the slab held still, so by the reduced mass the stretch of a bond to one of its atoms is too low, by up to about half where that atom is much the lighter. Reactants and products are each at their lowest found, and apart, from runs that aren't among those timed here. For a metal complex that any cycle doses, a whole silane, H2, O2, O3 and N2O, that is only among the forms in which it lands from the gas. Atoms count as bonded within 1.22 times the sum of their covalent radii plus 0.1 Å, and hollows of different stacking aren't told apart.", "search": "The learned potential PET-MAD began 36 scans and 80 guesses with the bonds half made, and refined the lowest. Another learned potential climbed from 32 copies of the lowest tops. DFT tried 2 of the lowest paths, and a lower one may exist. Moves between sites and conformers are taken to be faster than the step. One calculator jumped between all these structures, which is the likely cause of any warning on its trajectory's energy.", "known_errors": ["Against 15 barriers of small molecules on Ru, Rh, Ir and NiAl, derived from measurements (three are those of functionals that match molecular beams, one of them RPBE), the mean absolute error was 0.41 eV (46% of the mean size) in rev-vdW-DF2, 0.50 (55%) in r²SCAN+rVV10, 0.35 (39%) in optB88-vdW and 0.16 (18%) in RPBE. On average rev-vdW-DF2 put the 7 from the gas 0.56 eV (77%) too low, the 5 splittings on the surface 0.29 eV (31%) too low and the 3 recombinations 0.28 eV (22%) too high. In rev-vdW-DF2, 29 differences between them of over 0.2 eV (0.87 on average) were 58% off, and 86% had the right sign. So rev-vdW-DF2 missed our pass mark (0.2 eV and 25%, with differences under 50% off and 85% right in sign). RPBE met it. Trends between faces are barely tested. No measured case had a halogen, a precursor or a large ligand, or was on Mo or a silicide.", "In all 26 whole reactions that were checked against tabulated enthalpies (of metal halides, carbonyls and RuO₄), all four methods put the way from the gaseous precursor to the film too far uphill, by a mean 1.6 to 1.9 eV a molecule (47% to 57% of the mean size). Their spread doesn't show this error, and how it's shared among the steps is unknown.", "A random 162 steps were searched again on PET-MAD alone, about three times as hard and from another seed. In rev-vdW-DF2 its top was over 0.1 eV lower (about 14% of a typical barrier) in 24, and that much higher in 11. Only 10 of the lower ones were converged saddles that lead to the products, and those were at most 0.5 eV lower.", "As a test of the program alone, VASP made r²SCAN+rVV10 single points on the same structures for 1099 steps of smaller fragments without spin. Its barriers differed from our DFT code's by a mean 0.004 eV (0.6% of their mean size), and by at most 0.03."], "outcome": "The top is a saddle that was converged on DFT's forces, with a negative curvature along its mode. DFT relaxations from its two sides gave the structures before and after it. Those could stop at 0.05 eV/Å, so either may be a shelf and no true minimum. It's the highest point of a path of several stages, not all of which DFT followed.", "top_above_the_reactants_eV": {"rev-vdW-DF2": 0.9, "r²SCAN+rVV10": 1.02, "optB88-vdW": 0.95, "RPBE": 1.21, "range": "0.31 eV, 30% of their mean size (0.12 eV without RPBE)"}, "reaction_energy_eV": {"rev-vdW-DF2": -0.64, "r²SCAN+rVV10": -0.58, "optB88-vdW": -0.56, "RPBE": -0.44, "range": "0.20 eV, 36% of their mean size (0.08 eV without RPBE)", "signs": "agree"}, "rates": {"about": "By transition-state theory, at kT/h over the highest in free energy of the top and the two sides, with no tunnelling, diffusion or count of equivalent paths. Where two fragments meet, a constant is per site, and is to be multiplied by both coverages. The adsorbate's atoms vibrate harmonically on a rigid slab, with imaginary modes and those under 50 cm⁻¹ raised to that, which understates the entropy of what is loosely bound.", "°C": [200, 300, 400], "forward": {"rev-vdW-DF2_zero_point_change_to_the_top_eV": -0.08, "rev-vdW-DF2_prefactor_over_the_top_at_300_°C_per_s": "2.3e+12", "log10_rate_constant_per_s": {"rev-vdW-DF2": [3.7, 5.2, 6.3], "r²SCAN+rVV10": [2.3, 4.1, 5.4], "optB88-vdW": [3.1, 4.7, 5.9], "RPBE": [0.3, 2.5, 4.0], "range": [3.4, 2.7, 2.3], "range_without_RPBE": [1.4, 1.1, 0.9]}}, "backward": {"rev-vdW-DF2_zero_point_change_to_the_top_eV": -0.09, "rev-vdW-DF2_prefactor_over_the_top_at_300_°C_per_s": "3.7e+10", "log10_rate_constant_per_s": {"rev-vdW-DF2": [-4.7, -2.1, -0.3], "r²SCAN+rVV10": [-5.4, -2.7, -0.8], "optB88-vdW": [-4.4, -1.8, -0.1], "RPBE": [-5.9, -3.1, -1.1], "range": [1.5, 1.3, 1.0], "range_without_RPBE": [1.0, 0.9, 0.7]}}}, "in_rev-vdW-DF2": {"apart": {"IrF6*": "F to 1 Ir (×3)", "H*": "H to 1 Ir", "IrF5*": "Ir to 2 Ir; F to 1 Ir (×4)", "HF*": "no bond to the slab"}, "along_the_path": {"before": {"eV_against_the_top_on_the_structures_mesh": -0.72, "parting_Ir1–F4_Å": 2.2, "forming_F4–H8_Å": 2.76, "bonded": "Ir to 1 Ir; F to 1 Ir (×3); H to 1 Ir"}, "top": {"eV_against_the_top_on_the_structures_mesh": 0.0, "parting_Ir1–F4_Å": 2.13, "forming_F4–H8_Å": 1.3, "bonded": "Ir to 1 Ir; F to 1 Ir (×2); H to 1 Ir"}, "after": {"eV_against_the_top_on_the_structures_mesh": -0.45, "parting_Ir1–F4_Å": 2.15, "forming_F4–H8_Å": 0.99, "bonded": "Ir to 1 Ir; F to 1 Ir (×3)"}}, "at_the_top": {"bonds_to_the_slab_Å": {"Ir1–Ir(s)": [2.68], "F2–Ir(s)": [2.06], "F6–Ir(s)": [2.05], "H8–Ir(s)": [1.8]}, "own_bonds_Å": {"Ir1–F2": 2.16, "Ir1–F3": 1.89, "Ir1–F4": 2.13, "Ir1–F5": 1.88, "Ir1–F6": 2.19, "Ir1–F7": 1.88}, "bader_charge_e": -1.05, "bader_charges_e": {"Ir1": 1.81, "F2": -0.57, "F3": -0.5, "F4": -0.58, "F5": -0.47, "F6": -0.56, "F7": -0.48, "H8": 0.3}, "work_function_eV": {"clean": 5.75, "with_it": 7.25}, "d_band_centre_of_the_bonded_atoms_when_clean_eV": -2.13, "largest_move_of_a_slab_atom_Å": 0.06, "wavenumbers_cm-1": "833i 37 62 81 94 101 120 194 206 215 235 245 263 279 291 314 352 445 452 605 614 627 692 790", "structure_Å": "Ir1 0.00 0.00 2.72; F2 -2.04 0.05 2.02; F3 -0.71 -1.63 3.37; F4 0.71 1.98 2.38; F5 -0.97 1.08 3.91; F6 1.33 -1.59 2.01; F7 1.56 0.04 3.77; H8 -0.15 2.45 1.51; Ir(s) 0.20 0.27 0.06; Ir(s) -2.52 0.28 0.03; Ir(s) 1.57 -2.08 0.03; Ir(s) -1.14 2.68 0.04"}}, "notes": ["IrF6* is taken as it lands from the gas, with no full bond from its Ir to the slab. A form with one may be much lower, and may be the one in which it lands on another face."], "run_times": ["a search for a fragment's poses with the learned potential PET-MAD (103 atoms): 430 s on 16 vCPUs (AMD EPYC).", "a search for a step's saddles with the learned potential PET-MAD (104 atoms): 3,172 s on 16 vCPUs (AMD EPYC).", "rev-vdW-DF2 search for a saddle and its ends in our DFT code, with the learned potential PET-MAD choosing the steps, 2 runs (104 atoms): 514 to 2,140 s each on 16 vCPUs (AMD EPYC).", "rev-vdW-DF2 relaxation of a slab in our DFT code (96 atoms): 58 s on 16 vCPUs (AMD EPYC).", "rev-vdW-DF2 single point on a slab in our DFT code, with a search for lower electronic states, 3 runs (96 to 104 atoms): 30 to 457 s each on 16 vCPUs (AMD EPYC).", "r²SCAN+rVV10 single point on a slab in our DFT code, with a search for lower electronic states, 2 runs (96 to 104 atoms): 206 to 222 s each on 16 vCPUs (AMD EPYC).", "optB88-vdW single point on a slab in our DFT code, with a search for lower electronic states, 2 runs (96 to 104 atoms): 52 to 70 s each on 16 vCPUs (AMD EPYC).", "RPBE single point on a slab in our DFT code, with a search for lower electronic states, 2 runs (96 to 104 atoms): 39 to 56 s each on 16 vCPUs (AMD EPYC).", "searches for saddles and their ends with a learned potential, and not DFT (104 atoms): 22 s on one shared H100.", "rev-vdW-DF2 force constants of an adsorbate by finite differences in our DFT code, 2 runs (104 atoms): 429 to 448 s each on 16 vCPUs (AMD EPYC)."]}